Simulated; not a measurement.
{"series": "Nb in place of Si at the dislocations of 3C-SiC", "what_changes": "the dislocation", "about": "These values are gathered from the members' own records, and the series may have further members that aren't given here. A pair of members is compared in the methods that have both. The methods disagree on it if two put it in opposite orders, each by more than any stated margin, and it's otherwise too close to tell if one is within that margin. Signs are counted likewise. A percentage is null where the mean size is within the margin. Agreement between methods doesn't show that they're right.", "quantities": [{"quantity": "the binding energy at the best place found, with the Fermi level at mid-gap unless a note says otherwise, in eV (positive for attraction)", "methods_and_checks": ["Plane-wave PAW DFT, on periodic arrays of dislocations 1 to 4 nm apart. r²SCAN relaxed the structures, and the other methods are single points. This kind of calculation missed its small check against measurements. In Si, r²SCAN binds neutral O 44% and neutral B 90% more strongly than measured, and neutral Au 53% more weakly, though measurements average over sites. A weaker check of sites, mostly against images of nitride alloys, passed with 9 of 10: in eight cases in GaN, AlN and diamond (four from one experiment) r²SCAN puts the solute on the observed side of the core, as its size alone would, and in GaN it picks the dislocation that gathers more Al, but not the one that gathers more Mg. Binding energies in other hosts, and the charge levels, are unchecked."], "members": [{"member": "90° Shockley partial (C core; double period)", "note": "Its charge is +1 at the core and +1 in the perfect crystal.", "r²SCAN": 0.98, "HSE06": 0.97, "dielectric-dependent r²SCAN hybrid": 0.99}, {"member": "90° Shockley partial (Si core; double period)", "note": "Its charge is +1 at the core and +1 in the perfect crystal.", "r²SCAN": 0.96, "HSE06": 0.91, "dielectric-dependent r²SCAN hybrid": 0.96}, {"member": "30° Shockley partial (C core)", "note": "Its charge is +1 at the core and +1 in the perfect crystal.", "r²SCAN": 0.94, "HSE06": 0.94, "dielectric-dependent r²SCAN hybrid": 0.96}, {"member": "30° Shockley partial (Si core)", "note": "Its charge is +1 at the core and +1 in the perfect crystal.", "r²SCAN": 0.73, "HSE06": 0.71, "dielectric-dependent r²SCAN hybrid": 0.75}, {"member": "Lomer edge dislocation (C core)", "note": "Its charge is +1 at the core and +1 in the perfect crystal. Its record lists doubts.", "r²SCAN": 1.35, "HSE06": 1.33, "dielectric-dependent r²SCAN hybrid": 1.37}, {"member": "Lomer edge dislocation (Si core)", "note": "Its charge is +1 at the core and +1 in the perfect crystal. Its record lists doubts.", "r²SCAN": 1.51, "HSE06": 1.47, "dielectric-dependent r²SCAN hybrid": 1.52}, {"member": "perfect screw dislocation (glide set)", "note": "Its charge is +1 at the core and +1 in the perfect crystal.", "r²SCAN": 1.25, "HSE06": 1.25, "dielectric-dependent r²SCAN hybrid": 1.27}], "agreement": {"margin": 0.03, "all methods": {"on_each_member's_sign": {"agree": 7, "disagree": 0}, "on_each_pair's_order": {"agree": 18, "disagree": 0, "too_close_to_tell": 3}}, "HSE06 against r²SCAN": {"on_each_member's_sign": {"agree": 7, "disagree": 0}, "on_each_pair's_order": {"agree": 18, "disagree": 0, "too_close_to_tell": 3}, "mean_difference": -0.02, "mean_absolute_difference_as_percent_of_the_mean_size": 1.8, "mean_absolute_difference_in_changes_between_members_as_percent_of_their_mean_size": 7.0}, "dielectric-dependent r²SCAN hybrid against r²SCAN": {"on_each_member's_sign": {"agree": 7, "disagree": 0}, "on_each_pair's_order": {"agree": 18, "disagree": 0, "too_close_to_tell": 3}, "mean_difference": 0.0143, "mean_absolute_difference_as_percent_of_the_mean_size": 1.3, "mean_absolute_difference_in_changes_between_members_as_percent_of_their_mean_size": 2.6}}}]}